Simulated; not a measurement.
{"formula": "Mg3MoPd12", "space_group": "P4/mmm", "property": "Bader charges", "method": {"name": "r²SCAN, with Bader's analysis of the density", "program": "our DFT code", "known_error": "In our tests on over 100 crystals, our DFT code's and VASP's mean charges of an element differed by 0.01 e in the median, and by about 0.3 e at most, in perchlorates, where our DFT code's match a calculation with all the electrons."}, "notes": ["Sites are numbered by element in the order of the structure's list, and are given only where an element's atoms differ by 0.05 e or more.", "A Bader charge is not an oxidation state: in a salt it's usually smaller, and in an alloy it also counts how the atoms share the space.", "Our own script averages the atoms' charges, and gives any maximum of the density on a bond between two like atoms of a non-metal or metalloid to those atoms.", "Electrons between the atoms, as in an electride, count as an atom's unless the density has a maximum there."], "values": {"mean_charges_e": {"Mg": 1.61, "Mo": 1.09, "Pd": -0.49}, "charges_of_unlike_sites_e": {"Pd1": -0.56, "Pd2": -0.3, "Pd3": -0.6, "Pd4": -0.54, "Pd5": -0.42}, "mean_basin_volumes_Å3": {"Mg": 5.4, "Mo": 13.2, "Pd": 17.7}}, "structure": {"cell": {"a": 3.906, "c": 15.831}, "sites": [["Mg", "1a", 0, 0, 0], ["Mg", "2g", 0, 0, 0.2489], ["Mo", "1b", 0, 0, 0.5], ["Pd", "1c", 0.5, 0.5, 0], ["Pd", "1d", 0.5, 0.5, 0.5], ["Pd", "2h", 0.5, 0.5, 0.2533], ["Pd", "4i", 0, 0.5, 0.1258], ["Pd", "4i", 0, 0.5, 0.3807]], "relaxed_in": "r²SCAN", "starting_structure": "a calculated one from the Alexandria database"}, "ground_state": {"method": "r²SCAN", "program": "our DFT code", "energy_above_hull_meV_per_atom": 13, "magnetic_order": "none"}, "run_times": {"this_property": ["Our DFT code, r²SCAN single point with Bader charges (16 atoms, 864 k-points): 14 s on 16 vCPUs (AMD EPYC)."]}}